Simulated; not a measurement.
{"formula": "Sn4SF6", "space_group": "Cmc2_1", "property": "electric field gradients and quadrupole couplings", "method": {"name": "r²SCAN+rVV10", "program": "dft", "known_error": "In our tests on 74 crystals, 83 quadrupole couplings of various elements lay typically 10% from the measured ones, and within 25% four times in five, though small ones can be far off."}, "notes": ["The gradients are for atoms at rest. Vzz is the tensor's principal value of largest size. A coupling is the size of eQVzz/h, for the isotope's tabulated quadrupole moment Q (Stone, IAEA, INDC(NDS)-0833, 2021). A site's number counts its element's sites in the structure's order.", "Spin–orbit coupling is left out, which can move the gradients at and beside Sn. In our tests it moved some heavy elements' by next to nothing, and Bi's in Bi₂Se₃ by over half.", "The remaining notes are on the crystal's structure and ground state.", "The gap of a halide in r²SCAN+rVV10 is typically 25 to 35% too narrow, by our tests."], "caution": "Some of these results are doubtful; see the notes after them.", "structure": {"cell": {"a": 8.444, "b": 12.24, "c": 8.671}, "sites": [["Sn", "4a", 0, 0.1535, 0], ["Sn", "4a", 0, 0.3185, 0.4249], ["Sn", "8b", 0.226, 0.4211, 0.893], ["S", "4a", 0, 0.3401, 0.1306], ["F", "4a", 0, 0.1447, 0.4487], ["F", "4a", 0, 0.3801, 0.7823], ["F", "8b", 0.1778, 0.1, 0.1661], ["F", "8b", 0.2479, 0.2486, 0.8909]], "relaxed_in": "r²SCAN+rVV10", "starting_structure": "a calculated one from the Materials Project"}, "values": {"sites": {"Sn1": {"Vzz_1e21_V_per_m2": -30.1, "asymmetry": 0.1}, "Sn2": {"Vzz_1e21_V_per_m2": -21.7, "asymmetry": 0.7}, "Sn3": {"Vzz_1e21_V_per_m2": -17.4, "asymmetry": 0.52}, "S": {"Vzz_1e21_V_per_m2": -6.2, "asymmetry": 0.79, "Vzz_axis": "along a", "isotope": "33S", "quadrupole_coupling_size_MHz": 10.4, "highest_NQR_line_MHz": 5.72}, "F1": {"Vzz_1e21_V_per_m2": 5.67, "asymmetry": 0.95}, "F2": {"Vzz_1e21_V_per_m2": 7.71, "asymmetry": 0.51}, "F3": {"Vzz_1e21_V_per_m2": 10.7, "asymmetry": 0.13}, "F4": {"Vzz_1e21_V_per_m2": 7.11, "asymmetry": 0.91}}}, "ground_state": {"method": "r²SCAN+rVV10", "program": "dft", "energy_above_hull_meV_per_atom": 70, "magnetic_order": "none"}, "notes_on_the_results": {"notes": ["By Löwdin's projections, S's p orbital along the axis of Vzz holds 1.70 electrons, and the two across it 1.50 each on average. These counts move charge from anions to cations, so they compare only between sites with like neighbours, and to about 0.03 electron. In our tests an imbalance of under 0.2 electron followed the gradient poorly.", "Where the asymmetry is near 1, Vzz's sign and axis say little.", "The remaining notes are on the crystal's structure and ground state.", "Another structure of this formula, one from the Materials Project in space group R3, lies 12 meV per atom below the crystal."]}, "run_times": {"this_property": ["r²SCAN+rVV10 single point with electric field gradients (22 atoms, 90 k-points): 24 s on 16 vCPUs (AMD EPYC).", "r²SCAN+rVV10 single point (22 atoms, 90 k-points): 29 s on 16 vCPUs (AMD EPYC).", "Together these used 14 vCPU-minutes."]}}